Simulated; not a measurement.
{"formula": "Sc2Te3", "space_group": "Fddd", "property": "point defect", "of": {"defect": "O on Te's site", "site": ["Te", "16e", 0.378, 0.125, 0.125]}, "method": {"name": "DD-RSH-CAM supercell at one k-point, with the atoms relaxed from where r²SCAN+rVV10 left them after a search in PBEsol, and corrected for its size, with r²SCAN+rVV10's changes of energy in a larger supercell of 120 atoms", "program": "VASP 6.6.1, with our DFT code for the band gap and the permittivities, and pydefect 0.10.1 for the correction", "known_error": "This sort of defect wasn't checked systematically, but donors' levels deeper than 0.1 eV were 0.4 eV from measured ones on average, and anion vacancies' 0.2 eV; those tests had no larger supercell and no relaxation in the hybrid."}, "notes": ["Those differ slightly, which adds to the error of any difference between the runs, and can by itself fail a check.", "An electron that might trap itself beside it wasn't sought. Only the nearest neighbours are listed, so longer bonds may be left out. An element's sites are numbered in the order in which the structure lists them.", "The remaining notes are on the crystal's structure and ground state.", "With spin–orbit coupling a gap in r²SCAN+rVV10 is usually too narrow, so it needn't be nearer the real one than the gap without."], "caution": "Some of these results are doubtful; see the notes after them.", "structure": {"origin_choice": 2, "cell": {"a": 8.255, "b": 11.661, "c": 24.681}, "sites": [["Sc", "16g", 0.125, 0.125, 0.0428], ["Sc", "16g", 0.125, 0.125, 0.3746], ["Te", "16e", 0.378, 0.125, 0.125], ["Te", "32h", 0.1247, 0.3749, 0.5419]], "relaxed_in": "r²SCAN+rVV10", "starting_structure": "a measured one from the Crystallography Open Database"}, "values": {"host_band_gap_eV": 0.68, "stable_charges": [0], "transition_levels": []}, "ground_state": {"method": "r²SCAN+rVV10", "program": "our DFT code", "energy_above_hull_meV_per_atom": 0, "magnetic_order": "none"}, "notes_on_the_results": {"notes": ["Charges from +2 to −2 were calculated, in a supercell of 60 atoms whose images lie 11.7 Å apart. There, at one mean-value k-point, away from Γ, VASP relaxed 61 defect structures with PBEsol, and then, with r²SCAN+rVV10, the best at each charge that the defect held. A relaxation stops, often at its first step in the second functional, once it is predicted to gain under 4 meV more in the first or 8 meV in the second, and that gain is counted. One that runs out of steps may have up to 50 meV left. The size correction (after Kumagai and Oba) uses a static permittivity of 22 to 23 by axis, from our DFT code's perturbation theory with r²SCAN. That functional gives this crystal a direct gap of only 0.26 eV, so the permittivity is a rough one, from a coarse k-mesh that avoids the points of high symmetry. Each of two sites of Te had its own search through the charges. The numbers here are for the site Te1, on which the defect costs least in r²SCAN+rVV10, to within 0.1 eV, in mid-gap.", "VASP then relaxed the perfect cell and two of the defect's structures in DD-RSH-CAM, on the same lattice but without dispersion forces. The perfect cell's atoms moved by up to 0.01 Å, which gained 0.01 eV, and the defect's structures were given the same moves beforehand. The valence-band top is the perfect cell's highest level, moved by r²SCAN's step from its k-point to the true top. The gap of 0.68 eV is DD-RSH-CAM's by our DFT code on r²SCAN's structure, plus the 0.01 eV by which relaxing widened it at the cell's k-point. Spin–orbit coupling is left out, and may narrow that gap by up to a few tenths of an eV. DD-RSH-CAM's share of exact exchange falls from 100% at short range to 9% at long range, which is the inverse of the crystal's electronic permittivity, and is half way between at 0.4 Å.", "With r²SCAN+rVV10, VASP also relaxed the states that are stable or nearly so in a larger supercell, of 120 atoms whose images lie 16.0 Å apart, and corrected them likewise. That changed their energies by +0.07 eV at 0. DD-RSH-CAM wasn't run in that cell, and its energies at those charges are given the same changes.", "The defect is neutral at every Fermi level, with no level found in the gap. No positive state was found to be stable in the gap. No negative state was found to be stable in the gap.", "Counting from the valence-band top, the study from r²SCAN+rVV10's energies, in HSE06's gap of 0.6 eV, has no level in the gap.", "At a charge of 0, it has 3 Sc at 2.03 Å, where Te had 4 Sc at 2.91 Å (of which 1 Sc is now 4.03 Å away), and lies 1.1 Å off the site.", "The defect's own relaxation in DD-RSH-CAM gained 0.05 eV at +2 and 0.01 eV at 0.", "The levels on the other site are only for information, and are from r²SCAN+rVV10's energies in the first supercell, counted from HSE06's valence-band top. On Te2 it costs 0.17 eV more in mid-gap, and has no level in the gap.", "Another form of this crystal is 1 meV per atom lower, so this one may be unstable to a distortion that this supercell can't hold.", "The remaining notes are on the crystal's structure and ground state.", "In r²SCAN+rVV10, a gap as narrow as this crystal's is often half the real one, or less."]}, "run_times": {"this_property": ["Our DFT code, r²SCAN DFPT permittivity and Born charges with their ground state (20 atoms, 96 k-points, further k-points of its own for the field's response): 5.2 min on 16 vCPUs (AMD EPYC).", "Our DFT code, RPA@r²SCAN dielectric matrix at one q-point with its ground state (20 atoms, 2 k-points, 2,478 empty bands, 100 eV screening cutoff): 96 s on 16 vCPUs (AMD EPYC).", "Our DFT code, DD-RSH-CAM single point (20 atoms, 32 k-points): 5.8 min on 32 vCPUs (AMD EPYC).", "Our DFT code, DD-RSH-CAM's screened stand-in single point with band energies, 2 runs (20 atoms, 32 k-points): 3.5 min (bands at 4 k-points) and 5.3 min (bands at 1 k-point) on 32 vCPUs (AMD EPYC).", "Our DFT code, r²SCAN single point (20 atoms, 25 k-points): 12 s on 4 vCPUs (AMD EPYC).", "Our DFT code, r²SCAN single point (20 atoms, 96 k-points): 12 s on 16 vCPUs (AMD EPYC).", "Our DFT code, r²SCAN single point with band energies, 2 runs (20 atoms, 48 k-points): 14 s (bands at 18 k-points) and 26 s (bands at 63 k-points) on 16 vCPUs (AMD EPYC).", "Our DFT code, HSE06 single point with band energies, 2 runs (20 atoms, 32 k-points): 2.6 min (bands at 4 k-points) and 3.7 min (bands at 1 k-point) on 32 vCPUs (AMD EPYC).", "Our DFT code, r²SCAN single point with band energies (20 atoms, 32 k-points, bands at 4 k-points): 3 s on one H100 GPU.", "Our DFT code, r²SCAN DFPT permittivity and Born charges with their ground state (20 atoms, 15 k-points): 76 s on one H100 GPU.", "Our DFT code, r²SCAN DFPT Γ-point phonons with their ground state (20 atoms, 15 k-points): 39 min on 16 vCPUs (AMD EPYC).", "pydefect, finite-size charge corrections, 56 runs: 2 to 3 s each on 4 vCPUs, summing to 2.2 min.", "Its runs, timed or not, include those on the perfect crystal, and the semilocal search for the defect's structures."]}}